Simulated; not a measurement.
{"formula": "SrAgP", "space_group": "P6_3/mmc", "property": "point defect", "of": {"defect": "Li on Sr's site"}, "method": {"name": "HSE06 supercell at one k-point, with the atoms held where r²SCAN left them after a search in PBEsol, and corrected for its size", "program": "VASP 6.6.1, with our DFT code for the band gap and the permittivities, and pydefect 0.10.1 for the correction", "known_error": "Only two deep acceptors' levels were checked, which were 0.06 and 0.13 eV deeper than measured."}, "notes": ["Charges from +1 to −1 were calculated, in a supercell of 48 atoms whose images lie 11.3 Å apart. There, at one mean-value k-point, away from Γ, VASP relaxed eight defect structures with PBEsol, and then, with r²SCAN, the best at each charge that the defect held. A relaxation stops, often at its first step in the second functional, once it is predicted to gain under 4 meV more in the first or 8 meV in the second, and that gain is counted. One that runs out of steps may have up to 50 meV left. The size correction (after Kumagai and Oba) uses a static permittivity of 20 to 24 by axis.", "Only the nearest neighbours are listed, so longer bonds may be left out.", "A shallow level's depth isn't the hybrid's own, since the model takes its mass and permittivity from the study in r²SCAN."], "caution": "Some of these results are doubtful; see the notes after them.", "structure": {"cell": {"a": 4.407, "c": 8.321}, "sites": [["Sr", "2a", 0, 0, 0], ["Ag", "2c", "1/3", "2/3", 0.25], ["P", "2d", "1/3", "2/3", 0.75]], "relaxed_in": "r²SCAN", "starting_structure": "a measured one from the Crystallography Open Database"}, "values": {"host_band_gap_eV": 0.89, "stable_charges": [0, -1], "transition_levels": [{"charges": "0/-1", "above_valence_band_eV": 0.0, "below_conduction_band_eV": 0.89, "kind": "shallow acceptor"}]}, "ground_state": {"method": "r²SCAN", "program": "our DFT code", "energy_above_hull_meV_per_atom": 0, "magnetic_order": "none"}, "notes_on_the_results": {"notes": ["VASP then ran HSE06 on two of the defect's structures and on the perfect cell, with the atoms held. Those are the states that were stable in r²SCAN or might become so, and the hybrid hasn't tested any other charge. The valence-band top is the perfect cell's highest level, moved by r²SCAN's step from its k-point to the true top, and the gap of 0.9 eV is HSE06's by our DFT code.", "As the Fermi level rises through the gap, the defect's charge goes from 0 to −1. (0/−1) is shallow: no deeper state of its hole was found, and a hydrogen-like model with a calculated band mass of 0.2 free-electron masses binds it by under 0.01 eV. No positive state was found to be stable in the gap.", "Counting from the valence-band top, the study from r²SCAN's energies, in the same gap, has (0/−1) shallow, under 0.01 eV from the valence-band top by a hydrogen-like model.", "At a charge of −1, it has 6 Ag at 3.15 to 3.22 Å, 6 P at 3.29 to 3.36 Å and 8 Sr at 4.11 to 4.42 Å, where Sr had 6 Ag at 3.29 Å, 6 P at 3.29 Å and 8 Sr at 4.16 to 4.41 Å.", "In HSE06 some of the charge is in a band at a charge of 0, so that state is left out.", "These further numbers aren't settled. A state at a charge of 0 isn't counted, since some of the charge is in a band. If it is counted, then by HSE06's own states, at 0 and −1, (0/−1) lies 0.28 eV inside the valence band. The energy of so spread a hole depends on the cell. At its one k-point, the perfect crystal's highest filled level lies 0.54 eV below the valence-band top, and the hole gains up to 0.12 eV by exchange with itself.", "The remaining notes are on the crystal's structure and ground state.", "At its size, the gap in r²SCAN is typically 20 to 40% too narrow, by our tests, and can be under half the real one."]}, "run_times": {"this_property": ["Our DFT code, r²SCAN single point (6 atoms, 75 k-points): 5 s on 4 vCPUs (AMD EPYC).", "Our DFT code, HSE06 single point with band energies (6 atoms, 144 k-points, bands at 1 k-point): 20 s on 16 vCPUs (AMD EPYC).", "Our DFT code, r²SCAN single point with band energies (6 atoms, 196 k-points, bands at 4 k-points): 8 s on 4 vCPUs (AMD EPYC).", "Our DFT code, r²SCAN DFPT Γ-point phonons, permittivity and Born charges with their ground state (6 atoms, 405 k-points, further k-points of its own for the field's response): 49 s on 16 vCPUs (AMD EPYC).", "pydefect, finite-size charge corrections, 8 runs: 2 to 3 s each on 4 vCPUs (AMD EPYC), summing to 20 s.", "Its runs, timed or not, include those on the perfect crystal, and the semilocal search for the defect's structures."]}}